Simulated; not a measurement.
{"formula": "Ba2NdSbO6", "space_group": "R-3", "property": "point defect", "of": {"defect": "O vacancy"}, "method": {"name": "DD-RSH-CAM supercell at one k-point, with the atoms held where r²SCAN left them after a search in PBEsol, and corrected for its size", "program": "Our DFT code for the hybrid's energies, with VASP 6.6.1 for the search and the defect's orbitals, our DFT code for the band gap and the permittivities, and pydefect 0.10.1 for the correction", "known_error": "Seven anion vacancies' levels were 0.2 eV from measured ones on average. Those checks against measurement, and any on this hybrid's levels in the notes, took its energies from VASP, and weren't repeated with our DFT code's, which are used here."}, "notes": ["Charges from +2 to 0 were calculated, in a supercell of 60 atoms whose images lie 10.5 Å apart. There, at one mean-value k-point, away from Γ, VASP relaxed seven defect structures with PBEsol, and then, with r²SCAN, the best at each charge that the defect held. A relaxation stops, often at its first step in the second functional, once it is predicted to gain under 4 meV more in the first or 8 meV in the second, and that gain is counted. One that runs out of steps may have up to 50 meV left. The size correction (after Kumagai and Oba) uses a static permittivity of 21 to 26 by axis.", "In our tests on nine oxides of Zn, Cd or main-group metals, DD-RSH-CAM's gap was always wider than the measured one, by 0.7 eV on average. So this gap may be too wide, and levels may lie nearer one edge or both than is given.", "The remaining notes are on the crystal's structure and ground state.", "Nd is calculated as trivalent, with its 4f electrons held in the core, so their moment and levels are left out. Its PAW file is pslibrary's, regenerated with an added f projector that was set by agreement with VASP.", "The gap in r²SCAN is usually too narrow, but the 4f levels that are left out, above all Pr's and Tb's, can really lie inside a wide gap, and make the real one narrower still.", "The ground state's values with spin–orbit coupling are our DFT code's without it, plus the changes that VASP finds in r²SCAN, since our DFT code can't add it with our PAW files that hold 4f electrons in the core."], "caution": "Some of these results are doubtful; see the notes after them.", "values": {"host_band_gap_eV": 7.14, "stable_charges": [2, 0], "further_charges_may_be_stable": true, "transition_levels": [{"charges": "+2/0", "above_valence_band_eV": 3.93, "below_conduction_band_eV": 3.2}]}, "structure": {"cell": {"a": 6.087, "c": 14.798}, "sites": [["Ba", "6c", 0, 0, 0.251], ["Nd", "3a", 0, 0, 0], ["Sb", "3b", 0, 0, 0.5], ["O", "18f", 0.0273, 0.4727, 0.2443]], "relaxed_in": "r²SCAN", "starting_structure": "a calculated one from the Materials Project"}, "ground_state": {"method": "r²SCAN", "program": "our DFT code", "energy_above_hull_meV_per_atom": 0, "magnetic_order_without_4f_moments": "none"}, "notes_on_the_results": {"notes": ["VASP then ran DD-RSH-CAM on three of the defect's structures and on the perfect cell, with the atoms held. Those are the states that were stable in r²SCAN or might become so, and the hybrid hasn't tested any other charge. The valence-band top is the perfect cell's highest level, moved by r²SCAN's step from its k-point to the true top, and the gap of 7.1 eV is DD-RSH-CAM's by our DFT code. These values leave out spin–orbit coupling, which hardly changes the ground state's gap. The 4f electrons of Nd are held in the core, so any band edge, level or trapping that they would bring is left out. DD-RSH-CAM's share of exact exchange falls from 100% at short range to 25% at long range, which is the inverse of the crystal's electronic permittivity, and is half way between at 0.3 Å. Our DFT code then ran each of VASP's DD-RSH-CAM supercells again, with its own PAW files, starting from VASP's spins, and sought no other spin. The hybrid's energies and forces, the potentials for its size corrections and the perfect cell's levels are all our DFT code's. VASP's runs give only the shapes and heights of the defect's orbitals, which decide whether a state counts, and the atoms' shares of the spin.", "As the Fermi level rises through the gap, the defect's charge goes from +2 to 0. (+2/0) lies 3.93 eV above the valence-band top and 3.20 eV below the conduction-band bottom. It takes more than one electron at once, but there the charge +1 lies 0.08 eV higher, so near that a negative U isn't shown. No negative state was found to be stable in the gap.", "Counting from the valence-band top, the study from r²SCAN's energies, in HSE06's gap of 5.7 eV, has (+2/0) at 2.88 eV. That puts (+2/0) 2.85 eV below HSE06's conduction-band bottom.", "At a charge of +2, its nearest Sb (at first 2.00 Å away) moves about 0.1 Å outwards, and its nearest Nd (at first 2.33 Å away) moves about 0.1 Å outwards. At a charge of 0, its nearest Sb (at first 2.00 Å away) moves about 0.2 Å inwards, and its nearest Nd (at first 2.33 Å away) moves about 0.05 Å outwards.", "At a charge of 0, DD-RSH-CAM leaves a force of 0.8 eV/Å, net of any in the perfect cell, on an atom, so that state might gain up to some tenths of an eV by relaxing.", "No run was made at a negative charge, since the search stops where PBEsol shows no level of the defect's own for more electrons, so such a state isn't ruled out."]}, "run_times": {"this_property": ["Our DFT code, r²SCAN DFPT permittivity and Born charges with their ground state (10 atoms, 4×4×4 k-mesh, 4×4×4 k-mesh for the field's response in a reduced basis, 8×8×8 k-mesh for the sum of the electric susceptibility): 58 s on 16 vCPUs (AMD EPYC).", "Our DFT code, RPA@r²SCAN dielectric matrix at one q-point with its ground state (10 atoms, 4 k-points, 660 empty bands, 150 eV screening cutoff): 9 s on 16 vCPUs (Intel Xeon).", "Our DFT code, DD-RSH-CAM single point (10 atoms, 3×3×3 k-mesh): 15 s on 16 vCPUs (Intel Xeon).", "Our DFT code, DD-RSH-CAM's screened stand-in single point with band energies (10 atoms, 3×3×3 k-mesh, bands at 1 k-point): 19 s on 16 vCPUs (Intel Xeon).", "Our DFT code, r²SCAN single point (10 atoms, 4×4×4 k-mesh): 4 s on 4 vCPUs (AMD EPYC).", "Our DFT code, HSE06 single point with band energies (10 atoms, 3×3×3 k-mesh, bands at 1 k-point): 17 s on 16 vCPUs (Intel Xeon).", "Our DFT code, r²SCAN single point with band energies (10 atoms, 5×5×5 k-mesh, bands at 4 k-points): 8 s on 4 vCPUs (Intel Xeon).", "Our DFT code, r²SCAN DFPT Γ-point phonons, permittivity and Born charges with their ground state (10 atoms, 4×4×4 k-mesh, 4×4×4 k-mesh for the field's response in a reduced basis, 8×8×8 k-mesh for the sum of the electric susceptibility): 2.8 min on 16 vCPUs (AMD EPYC).", "pydefect, finite-size charge corrections, 10 runs: 2 s each on 4 vCPUs, summing to 20 s.", "Our DFT code, DD-RSH-CAM single point of a supercell, 4 runs (1 k-point): from 2.3 min (59 atoms) to 14 min (59 atoms, spin-polarised) on 4 vCPUs (Intel Xeon), summing to 30 min.", "Its runs, timed or not, include those on the perfect crystal, and the semilocal search for the defect's structures."]}}